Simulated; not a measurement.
{"formula": "KLiY2Cl8", "space_group": "P2/m", "property": "band gap", "method": {"name": "HSE06, without phonons or spin–orbit coupling, but for the values that name the coupling", "program": "dft"}, "structure": {"cell": {"a": 6.211, "b": 8.179, "c": 6.498, "beta": 94.18}, "sites": [["K", "1a", 0, 0, 0], ["Li", "1b", 0, 0.5, 0], ["Y", "2l", 0.5, 0.2588, 0.5], ["Cl", "2m", 0.2776, 0, 0.6325], ["Cl", "2n", 0.267, 0.5, 0.6533], ["Cl", "4o", 0.2478, 0.2835, 0.1672]], "relaxed_in": "r²SCAN+rVV10", "starting_structure": "a calculated one from the Alexandria database"}, "values": {"band_gap_eV": 5.53, "gap_type": "direct", "valence_top_at": "Γ", "conduction_bottom_at": "Γ", "least_direct_gap_eV": 5.53, "band_gap_with_spin_orbit_eV": 5.52}, "ground_state": {"method": "r²SCAN+rVV10", "program": "dft", "energy_above_hull_meV_per_atom": 66, "band_gap_eV": 4.61, "magnetic_order": "none"}, "notes_on_the_results": {"notes": ["The gap with spin–orbit coupling is HSE06's, less the 0.01 eV that the coupling takes from the gap in r²SCAN on this structure."], "on_the_method": {"known_error": "In our tests on ten ionic halides to which it gave 4 to 6 eV, HSE06 was 1.1 to 2.6 eV narrower than the measured band gap."}}, "run_times": {"this_property": ["HSE06 single point with band energies (12 atoms, 20 k-points, bands at 7 k-points): 19 s on 16 vCPUs (Intel Xeon).", "r²SCAN single point, 2 runs (12 atoms): 14 s (36 k-points) and 27 s (120 k-points) on 4 vCPUs (Intel Xeon).", "r²SCAN single point with band energies (12 atoms, 36 k-points, bands at 91 k-points): 9 s on 16 vCPUs (Intel Xeon).", "r²SCAN single point with band energies, 2 runs (12 atoms, 36 k-points): 17 s (bands at 11 k-points) and 18 s (bands at 16 k-points) on 4 vCPUs (Intel Xeon).", "r²SCAN+SOC single point with band energies (12 atoms, 36 k-points, with a search for the band edges over many further k-points): 16 s on 16 vCPUs (Intel Xeon).", "Together these used 17 vCPU-minutes.", "Of these, the runs added for a study of the band edges with spin–orbit coupling (methods run: r²SCAN, r²SCAN+SOC) used 12 vCPU-minutes.", "A calculation may also rest on runs that weren't added for it."]}}